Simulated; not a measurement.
{"material": "amorphous Al₁O₀.₃₃N₀.₇₈ on 3C-SiC", "family": "amorphous insulators on silicon, germanium and other cubic channels", "design": {"channel": "3C-SiC", "host": "Al", "guest": null, "share": 0.1, "nitrogen": 0.7}, "what": "one periodic stack of amorphous Al₁O₀.₃₃N₀.₇₈ and 3C-SiC(001), with two interfaces", "formula": "Al56C60N54O23Si70", "method": "A stack is periodic, with two abrupt interfaces on 3C-SiC(001), and has no native oxide, interlayer, hydrogen or fixed charge. Both of the channel's faces end in Si. The insulator has just enough extra anions to take the electrons of the faces' cut bonds. The insulator was melted and quenched between the faces by the learned potential PET-MAD, with every mass set to 25 u, under restraints that keep the channel whole, its back bonds free of anions, the anions apart and the film unpolarised. Then r²SCAN relaxed it for up to about eight steps at one k-point, with the channel's inner planes held, and lined up the two sides by the potentials at their atoms. The insulator's edges are medians over 6 cells of the glass alone, which PET-MAD quenched and r²SCAN relaxed. They are from PBE0 with 1/ε∞ of exact exchange, in one snapshot of PET-MAD's zero-point and 300 K vibrations. The channel's edges are HSE06's at r²SCAN's lattice, with the valence edge raised as spin–orbit coupling raises r²SCAN's. The code is our DFT code, but for the channel's lattice and spin–orbit shift and the glass's ε∞, which are VASP's.", "check_against_measurements": {"summary": "This method failed its check, against internal photoemission from one group on 12 channels and photoemission from seven groups on silicon. Between channels, a change in the insulator's conduction edge over the channel's valence edge was 0.68 eV off (root mean square), where 0.5 was allowed and predicting no change gives 0.70. A change of insulator was 0.69 eV off for electrons, against 0.64, and 0.87 for holes, against 0.92. Without silica, both were about twice as far off as predicting no change. Against internal photoemission, the conduction edges of insulators other than silica lay 0.5 eV too low on silicon, on average, and 0.5 eV too high on germanium. Barriers for holes were 0.7 eV too high on average, and Al₂O₃'s and HfO₂'s on silicon 0.9 to 2.3 eV too high. Nine of the alloy channels weren't compared, SiGe among them. The channel's gap, which the barrier for electrons subtracts, is unchecked, as are the density, the permittivity and the bonds.", "properties": {}}, "caveats": ["The potential feels no long-range field, and it sets where the ions near the interface end up, and so the interface's dipole. Melting eight pairs again in r²SCAN moved their mean barriers by up to 0.7 eV, and the standard errors leave that out.", "A stack has a gap if r²SCAN gives it over 0.3 eV at its one k-point. The others are averaged in, and the mean is unsound if they are the majority.", "By our own rule, a cell is partly crystallised if its cations' strongest Bragg peak is over half a perfect crystal's. Glassy ones have 0.15 to 0.4 of it, and some lie between.", "The hybrid's gaps of these glasses can miss those of real films by about 2 eV either way. Silica's is 9.9 eV against a measured 8.9 (Afanas'ev and Stesmans, 2000)."], "this_stack": {"electron_barrier_ev": 0.726, "hole_barrier_ev": 1.414, "r2scan_gap_at_one_k_point_ev": 2.062}, "mean_of_all_stacks": {"electron_barrier_ev": 1.526, "hole_barrier_ev": 0.616, "percent_with_a_gap": 100.0}, "partly_crystallised": false, "strongest_bragg_peak_of_the_cations": 0.258, "mean_atom_of_the_channel_faces": {"bonds_to_insulator_anions": 2.0, "bonds_to_insulator_cations": 0.0, "bonds_along_the_face": 0.0, "share_with_under_four_bonds": 0.0}, "largest_force_left_ev_angstrom": 0.073, "quench_ps": 13.8, "structure_from_learned_potential": {"lattice_angstrom": [[8.708, 4.354, 0.0], [-4.354, 8.708, 0.0], [0.0, 0.0, 31.427]], "sites_fractional": [["Si", 0.0049, 0.0079, 0.4166], ["Si", 0.301, 0.1067, 0.4154], ["Si", 0.2007, 0.4083, 0.4179], ["Si", 0.5018, 0.5044, 0.4169], ["Si", 0.404, 0.809, 0.413], ["Si", 0.6992, 0.9042, 0.4145], ["Si", 0.6016, 0.2049, 0.4128], ["Si", 0.9085, 0.3103, 0.4171], ["Si", 0.7997, 0.6045, 0.4175], ["Si", 0.0956, 0.7064, 0.4162], ["C", 0.2499, 0.2576, 0.382], ["C", 0.3511, 0.9559, 0.3799], ["C", 0.4523, 0.6536, 0.3812], ["C", 0.5514, 0.357, 0.3809], ["C", 0.6529, 0.0528, 0.3801], ["C", 0.7495, 0.7523, 0.3816], ["C", 0.8508, 0.4553, 0.3821], ["C", 0.9529, 0.1564, 0.3824], ["C", 0.0484, 0.8553, 0.3815], ["C", 0.1495, 0.556, 0.3819], ["Si", 0.1022, 0.2028, 0.3468], ["Si", 0.1998, 0.9016, 0.3463], ["Si", 0.3002, 0.6014, 0.3468], ["Si", 0.4, 0.3028, 0.3467], ["Si", 0.5015, 0.0017, 0.3456], ["Si", 0.6012, 0.701, 0.3462], ["Si", 0.7023, 0.4028, 0.3465], ["Si", 0.8039, 0.1023, 0.3464], ["Si", 0.9001, 0.8009, 0.3466], ["Si", 0.0009, 0.5025, 0.3469], ["C", 0.15, 0.05, 0.3117], ["C", 0.45, 0.15, 0.3117], ["C", 0.35, 0.45, 0.3117], ["C", 0.65, 0.55, 0.3117], ["C", 0.55, 0.85, 0.3117], ["C", 0.85, 0.95, 0.3117], ["C", 0.75, 0.25, 0.3117], ["C", 0.05, 0.35, 0.3117], ["C", 0.95, 0.65, 0.3117], ["C", 0.25, 0.75, 0.3117], ["Si", 0.0, 0.0, 0.2771], ["Si", 0.3, 0.1, 0.2771], ["Si", 0.2, 0.4, 0.2771], ["Si", 0.5, 0.5, 0.2771], ["Si", 0.4, 0.8, 0.2771], ["Si", 0.7, 0.9, 0.2771], ["Si", 0.6, 0.2, 0.2771], ["Si", 0.9, 0.3, 0.2771], ["Si", 0.8, 0.6, 0.2771], ["Si", 0.1, 0.7, 0.2771], ["C", 0.25, 0.25, 0.2425], ["C", 0.35, 0.95, 0.2425], ["C", 0.45, 0.65, 0.2425], ["C", 0.55, 0.35, 0.2425], ["C", 0.65, 0.05, 0.2425], ["C", 0.75, 0.75, 0.2425], ["C", 0.85, 0.45, 0.2425], ["C", 0.95, 0.15, 0.2425], ["C", 0.05, 0.85, 0.2425], ["C", 0.15, 0.55, 0.2425], ["Si", 0.1, 0.2, 0.2078], ["Si", 0.2, 0.9, 0.2078], ["Si", 0.3, 0.6, 0.2078], ["Si", 0.4, 0.3, 0.2078], ["Si", 0.5, 1.0, 0.2078], ["Si", 0.6, 0.7, 0.2078], ["Si", 0.7, 0.4, 0.2078], ["Si", 0.8, 0.1, 0.2078], ["Si", 0.9, 0.8, 0.2078], ["Si", 1.0, 0.5, 0.2078], ["C", 0.15, 0.05, 0.1732], ["C", 0.45, 0.15, 0.1732], ["C", 0.35, 0.45, 0.1732], ["C", 0.65, 0.55, 0.1732], ["C", 0.55, 0.85, 0.1732], ["C", 0.85, 0.95, 0.1732], ["C", 0.75, 0.25, 0.1732], ["C", 0.05, 0.35, 0.1732], ["C", 0.95, 0.65, 0.1732], ["C", 0.25, 0.75, 0.1732], ["Si", 0.0, 0.0, 0.1385], ["Si", 0.3, 0.1, 0.1385], ["Si", 0.2, 0.4, 0.1385], ["Si", 0.5, 0.5, 0.1385], ["Si", 0.4, 0.8, 0.1385], ["Si", 0.7, 0.9, 0.1385], ["Si", 0.6, 0.2, 0.1385], ["Si", 0.9, 0.3, 0.1385], ["Si", 0.8, 0.6, 0.1385], ["Si", 0.1, 0.7, 0.1385], ["C", 0.25, 0.25, 0.1039], ["C", 0.35, 0.95, 0.1039], ["C", 0.45, 0.65, 0.1039], ["C", 0.55, 0.35, 0.1039], ["C", 0.65, 0.05, 0.1039], ["C", 0.75, 0.75, 0.1039], ["C", 0.85, 0.45, 0.1039], ["C", 0.95, 0.15, 0.1039], ["C", 0.05, 0.85, 0.1039], ["C", 0.15, 0.55, 0.1039], ["Si", 0.0998, 0.1979, 0.0686], ["Si", 0.2, 0.898, 0.0684], ["Si", 0.2999, 0.5978, 0.0691], ["Si", 0.3995, 0.2981, 0.0688], ["Si", 0.4994, 0.998, 0.0686], ["Si", 0.6001, 0.6975, 0.0693], ["Si", 0.7003, 0.3966, 0.069], ["Si", 0.8007, 0.0985, 0.0684], ["Si", 0.901, 0.7988, 0.0682], ["Si", 0.0007, 0.4978, 0.0691], ["C", 0.1488, 0.0459, 0.0322], ["C", 0.4472, 0.1471, 0.0333], ["C", 0.3492, 0.4481, 0.0339], ["C", 0.6484, 0.5462, 0.035], ["C", 0.5489, 0.8454, 0.0339], ["C", 0.8509, 0.9495, 0.0327], ["C", 0.75, 0.2468, 0.0335], ["C", 0.05, 0.3468, 0.0344], ["C", 0.9506, 0.646, 0.0345], ["C", 0.2497, 0.7463, 0.0332], ["Si", 0.9963, 0.0027, 0.9959], ["Si", 0.2974, 0.0965, 0.9983], ["Si", 0.1972, 0.3987, 0.9996], ["Si", 0.5022, 0.495, 1.0], ["Si", 0.4013, 0.791, 0.9996], ["Si", 0.6997, 0.895, 0.9988], ["Si", 0.6012, 0.1962, 0.9986], ["Si", 0.8995, 0.298, 0.9983], ["Si", 0.7975, 0.593, 0.0004], ["Si", 0.0999, 0.6887, 0.9987], ["Al", 0.5022, 0.7224, 0.6946], ["Al", 0.4354, 0.9864, 0.5679], ["Al", 0.1531, 0.5585, 0.7832], ["N", 0.7239, 0.7572, 0.8283], ["N", 0.5748, 0.3483, 0.6136], ["N", 0.2556, 0.7651, 0.4455], ["N", 0.448, 0.0591, 0.6725], ["O", 0.1417, 0.728, 0.7602], ["O", 0.3075, 0.762, 0.6843], ["O", 0.4906, 0.1581, 0.9048], ["N", 0.973, 0.5273, 0.804], ["N", 0.4274, 0.6821, 0.5217], ["N", 0.1126, 0.3003, 0.549], ["Al", 0.7726, 0.9212, 0.5611], ["Al", 0.4893, 0.1628, 0.7165], ["Al", 0.624, 0.4371, 0.8371], ["Al", 0.931, 0.5359, 0.6606], ["N", 0.0677, 0.8415, 0.5135], ["O", 0.3588, 0.46, 0.9053], ["O", 0.523, 0.5888, 0.8481], ["Al", 0.2234, 0.3385, 0.707], ["N", 0.7611, 0.7626, 0.5254], ["Al", 0.3545, 0.3142, 0.7976], ["Al", 0.4157, 0.5053, 0.7377], ["Al", 0.8854, 0.7754, 0.9339], ["O", 0.9053, 0.6275, 0.8961], ["O", 0.643, 0.1081, 0.7403], ["N", 0.6416, 0.1956, 0.5192], ["Al", 0.1526, 0.687, 0.705], ["N", 0.3466, 0.94, 0.966], ["N", 0.1366, 0.0367, 0.9002], ["N", 0.8652, 0.2014, 0.6073], ["N", 0.0467, 0.3717, 0.8936], ["N", 0.7596, 0.3614, 0.8715], ["Al", 0.6311, 0.1946, 0.8684], ["Al", 0.9155, 0.2663, 0.6694], ["Al", 0.7849, 0.1153, 0.4868], ["Al", 0.6692, 0.4701, 0.6549], ["N", 0.0535, 0.3688, 0.4483], ["N", 0.3472, 0.4716, 0.4455], ["O", 0.109, 0.0233, 0.7543], ["Al", 0.027, 0.4214, 0.5071], ["N", 0.2428, 0.7093, 0.8988], ["N", 0.3906, 0.3058, 0.738], ["N", 0.0658, 0.2481, 0.7113], ["O", 0.3983, 0.3124, 0.5259], ["Al", 0.9492, 0.0282, 0.6268], ["O", 0.1815, 0.7433, 0.5959], ["N", 0.7529, 0.2544, 0.4435], ["O", 0.2149, 0.5173, 0.7209], ["O", 0.175, 0.2722, 0.8017], ["Al", 0.9071, 0.8027, 0.4862], ["Al", 0.1305, 0.4553, 0.5879], ["N", 0.6368, 0.0404, 0.9709], ["N", 0.9998, 0.5629, 0.552], ["N", 0.8166, 0.417, 0.6954], ["N", 0.8426, 0.9582, 0.4484], ["Al", 0.8298, 0.7661, 0.6486], ["O", 0.4953, 0.6778, 0.7513], ["N", 0.8466, 0.4473, 0.9708], ["N", 0.8552, 0.8964, 0.7526], ["N", 0.4148, 0.8447, 0.6072], ["Al", 0.4105, 0.3073, 0.9321], ["N", 0.9607, 0.1576, 0.9685], ["O", 0.6826, 0.5026, 0.7848], ["N", 0.4557, 0.1566, 0.4402], ["O", 0.874, 0.3252, 0.5135], ["O", 0.3248, 0.4999, 0.7928], ["Al", 0.8023, 0.5863, 0.5648], ["Al", 0.672, 0.1982, 0.588], ["Al", 0.8058, 0.9115, 0.8063], ["Al", 0.2485, 0.8514, 0.6374], ["O", 0.5232, 0.8447, 0.8987], ["N", 0.6219, 0.0121, 0.5871], ["Al", 0.0924, 0.2008, 0.9258], ["Al", 0.6812, 0.8801, 0.8725], ["Al", 0.4919, 0.4256, 0.5611], ["N", 0.6488, 0.5538, 0.4492], ["N", 0.9916, 0.7035, 0.6777], ["N", 0.6586, 0.8383, 0.6767], ["N", 0.7513, 0.7414, 0.9728], ["O", 0.3441, 0.1332, 0.5914], ["N", 0.7823, 0.593, 0.6243], ["N", 0.3308, 0.5035, 0.5908], ["N", 0.8344, 0.9166, 0.9021], ["N", 0.9021, 0.8643, 0.6008], ["O", 0.453, 0.6453, 0.9724], ["Al", 0.6113, 0.6557, 0.5055], ["N", 0.9446, 0.6651, 0.4453], ["N", 0.6978, 0.0452, 0.8352], ["Al", 0.3528, 0.6896, 0.5766], ["Al", 0.414, 0.4268, 0.6384], ["N", 0.5368, 0.2771, 0.8201], ["Al", 0.9038, 0.6833, 0.84], ["Al", 0.2674, 0.2005, 0.5455], ["O", 0.0437, 0.419, 0.637], ["Al", 0.8745, 0.4478, 0.9137], ["N", 0.1476, 0.541, 0.9704], ["Al", 0.9446, 0.361, 0.8391], ["Al", 0.4706, 0.1663, 0.4971], ["Al", 0.8367, 0.4346, 0.7591], ["Al", 0.035, 0.7601, 0.5642], ["N", 0.5, 0.5333, 0.6806], ["Al", 0.2002, 0.8762, 0.9258], ["N", 0.341, 0.0349, 0.5173], ["N", 0.5437, 0.3468, 0.971], ["Al", 0.3248, 0.6252, 0.4791], ["N", 0.049, 0.835, 0.9662], ["Al", 0.0613, 0.0583, 0.7005], ["Al", 0.5518, 0.9416, 0.6391], ["N", 0.2518, 0.2475, 0.9646], ["Al", 0.9429, 0.2151, 0.5552], ["Al", 0.7033, 0.368, 0.4963], ["Al", 0.3014, 0.1292, 0.6446], ["Al", 0.6923, 0.1742, 0.7914], ["Al", 0.5969, 0.6637, 0.7988], ["N", 0.1555, 0.0491, 0.4439], ["Al", 0.5009, 0.9925, 0.9331], ["Al", 0.9897, 0.9617, 0.8751], ["O", 0.2906, 0.3075, 0.6562], ["N", 0.1457, 0.0136, 0.6484], ["Al", 0.4209, 0.6534, 0.8937], ["N", 0.6538, 0.4977, 0.5369], ["N", 0.8726, 0.2623, 0.7879], ["N", 0.9868, 0.8564, 0.8277], ["O", 0.5516, 0.8534, 0.4391], ["Al", 0.7552, 0.9742, 0.7124], ["Al", 0.0317, 0.868, 0.772], ["Al", 0.2071, 0.9292, 0.488], ["Al", 0.0492, 0.199, 0.769], ["N", 0.8819, 0.0678, 0.6801], ["O", 0.8777, 0.0558, 0.5319], ["Al", 0.1814, 0.5289, 0.9126]]}, "structure_after_r2scan": {"lattice_angstrom": [[8.708, 4.354, 0.0], [-4.354, 8.708, 0.0], [0.0, 0.0, 31.427]], "sites_fractional": [["Si", 0.0057, 0.0068, 0.4166], ["Si", 0.3008, 0.1054, 0.4157], ["Si", 0.2002, 0.4064, 0.4179], ["Si", 0.5017, 0.503, 0.4169], ["Si", 0.4047, 0.8079, 0.4129], ["Si", 0.6991, 0.9028, 0.4145], ["Si", 0.6011, 0.2036, 0.4131], ["Si", 0.9077, 0.3086, 0.4172], ["Si", 0.7997, 0.6032, 0.4174], ["Si", 0.0951, 0.7045, 0.4159], ["C", 0.2497, 0.2561, 0.3822], ["C", 0.3511, 0.955, 0.3803], ["C", 0.4523, 0.6526, 0.3813], ["C", 0.5514, 0.3555, 0.3811], ["C", 0.6529, 0.052, 0.3804], ["C", 0.7493, 0.7515, 0.3817], ["C", 0.8503, 0.4537, 0.3822], ["C", 0.9524, 0.1551, 0.3825], ["C", 0.0487, 0.8544, 0.3817], ["C", 0.1495, 0.5545, 0.382], ["Si", 0.1019, 0.2023, 0.3469], ["Si", 0.2001, 0.9014, 0.3464], ["Si", 0.3, 0.6009, 0.3468], ["Si", 0.3999, 0.3022, 0.3468], ["Si", 0.5015, 0.0014, 0.3458], ["Si", 0.6009, 0.7008, 0.3462], ["Si", 0.7018, 0.4023, 0.3466], ["Si", 0.8033, 0.1019, 0.3465], ["Si", 0.9002, 0.8006, 0.3466], ["Si", 0.0005, 0.502, 0.3469], ["C", 0.15, 0.05, 0.3117], ["C", 0.45, 0.15, 0.3117], ["C", 0.35, 0.45, 0.3117], ["C", 0.65, 0.55, 0.3117], ["C", 0.55, 0.85, 0.3117], ["C", 0.85, 0.95, 0.3117], ["C", 0.75, 0.25, 0.3117], ["C", 0.05, 0.35, 0.3117], ["C", 0.95, 0.65, 0.3117], ["C", 0.25, 0.75, 0.3117], ["Si", 0.0, 0.0, 0.2771], ["Si", 0.3, 0.1, 0.2771], ["Si", 0.2, 0.4, 0.2771], ["Si", 0.5, 0.5, 0.2771], ["Si", 0.4, 0.8, 0.2771], ["Si", 0.7, 0.9, 0.2771], ["Si", 0.6, 0.2, 0.2771], ["Si", 0.9, 0.3, 0.2771], ["Si", 0.8, 0.6, 0.2771], ["Si", 0.1, 0.7, 0.2771], ["C", 0.25, 0.25, 0.2425], ["C", 0.35, 0.95, 0.2425], ["C", 0.45, 0.65, 0.2425], ["C", 0.55, 0.35, 0.2425], ["C", 0.65, 0.05, 0.2425], ["C", 0.75, 0.75, 0.2425], ["C", 0.85, 0.45, 0.2425], ["C", 0.95, 0.15, 0.2425], ["C", 0.05, 0.85, 0.2425], ["C", 0.15, 0.55, 0.2425], ["Si", 0.1, 0.2, 0.2078], ["Si", 0.2, 0.9, 0.2078], ["Si", 0.3, 0.6, 0.2078], ["Si", 0.4, 0.3, 0.2078], ["Si", 0.5, 1.0, 0.2078], ["Si", 0.6, 0.7, 0.2078], ["Si", 0.7, 0.4, 0.2078], ["Si", 0.8, 0.1, 0.2078], ["Si", 0.9, 0.8, 0.2078], ["Si", 1.0, 0.5, 0.2078], ["C", 0.15, 0.05, 0.1732], ["C", 0.45, 0.15, 0.1732], ["C", 0.35, 0.45, 0.1732], ["C", 0.65, 0.55, 0.1732], ["C", 0.55, 0.85, 0.1732], ["C", 0.85, 0.95, 0.1732], ["C", 0.75, 0.25, 0.1732], ["C", 0.05, 0.35, 0.1732], ["C", 0.95, 0.65, 0.1732], ["C", 0.25, 0.75, 0.1732], ["Si", 0.0, 0.0, 0.1385], ["Si", 0.3, 0.1, 0.1385], ["Si", 0.2, 0.4, 0.1385], ["Si", 0.5, 0.5, 0.1385], ["Si", 0.4, 0.8, 0.1385], ["Si", 0.7, 0.9, 0.1385], ["Si", 0.6, 0.2, 0.1385], ["Si", 0.9, 0.3, 0.1385], ["Si", 0.8, 0.6, 0.1385], ["Si", 0.1, 0.7, 0.1385], ["C", 0.25, 0.25, 0.1039], ["C", 0.35, 0.95, 0.1039], ["C", 0.45, 0.65, 0.1039], ["C", 0.55, 0.35, 0.1039], ["C", 0.65, 0.05, 0.1039], ["C", 0.75, 0.75, 0.1039], ["C", 0.85, 0.45, 0.1039], ["C", 0.95, 0.15, 0.1039], ["C", 0.05, 0.85, 0.1039], ["C", 0.15, 0.55, 0.1039], ["Si", 0.0998, 0.1975, 0.0687], ["Si", 0.2001, 0.8978, 0.0686], ["Si", 0.2999, 0.5974, 0.0693], ["Si", 0.3996, 0.2976, 0.0689], ["Si", 0.4995, 0.9978, 0.0688], ["Si", 0.6001, 0.6972, 0.0694], ["Si", 0.7003, 0.3963, 0.0692], ["Si", 0.8007, 0.0981, 0.0686], ["Si", 0.9009, 0.7982, 0.0684], ["Si", 0.001, 0.4974, 0.0693], ["C", 0.1488, 0.0451, 0.0326], ["C", 0.447, 0.1466, 0.0336], ["C", 0.3489, 0.4473, 0.0344], ["C", 0.6484, 0.5456, 0.0355], ["C", 0.5488, 0.8453, 0.0344], ["C", 0.8507, 0.9488, 0.0332], ["C", 0.7497, 0.2462, 0.034], ["C", 0.0499, 0.3462, 0.0348], ["C", 0.9504, 0.6452, 0.035], ["C", 0.2494, 0.746, 0.0338], ["Si", 0.9963, 0.0012, 0.9968], ["Si", 0.2974, 0.0957, 0.999], ["Si", 0.1974, 0.3981, 0.0003], ["Si", 0.5021, 0.4943, 0.001], ["Si", 0.4013, 0.79, 0.0007], ["Si", 0.6996, 0.8941, 0.9995], ["Si", 0.601, 0.1957, 0.9992], ["Si", 0.8993, 0.2971, 0.9992], ["Si", 0.7974, 0.5918, 0.0011], ["Si", 0.1002, 0.6878, 0.9997], ["Al", 0.5046, 0.7104, 0.6944], ["Al", 0.4366, 0.9741, 0.5677], ["Al", 0.1547, 0.5497, 0.7833], ["N", 0.7244, 0.7501, 0.8295], ["N", 0.5764, 0.3382, 0.6135], ["N", 0.2569, 0.7637, 0.4458], ["N", 0.452, 0.0491, 0.6729], ["O", 0.1421, 0.7182, 0.7604], ["O", 0.3092, 0.7495, 0.6845], ["O", 0.4907, 0.1564, 0.9057], ["N", 0.9753, 0.5199, 0.8051], ["N", 0.429, 0.6736, 0.5222], ["N", 0.1138, 0.2883, 0.5501], ["Al", 0.7739, 0.9107, 0.5614], ["Al", 0.4927, 0.1532, 0.7167], ["Al", 0.624, 0.4295, 0.8373], ["Al", 0.9326, 0.5245, 0.6607], ["N", 0.0694, 0.8342, 0.514], ["O", 0.3573, 0.4588, 0.9061], ["O", 0.5229, 0.5817, 0.8481], ["Al", 0.2248, 0.3275, 0.7071], ["N", 0.7635, 0.7526, 0.5259], ["Al", 0.3568, 0.3039, 0.7978], ["Al", 0.4178, 0.4946, 0.7379], ["Al", 0.8864, 0.773, 0.935], ["O", 0.9049, 0.6241, 0.8972], ["O", 0.6462, 0.0994, 0.7408], ["N", 0.643, 0.1868, 0.52], ["Al", 0.1539, 0.6754, 0.7052], ["N", 0.3461, 0.9384, 0.9669], ["N", 0.1347, 0.0336, 0.9008], ["N", 0.866, 0.19, 0.6085], ["N", 0.0457, 0.3684, 0.8946], ["N", 0.7592, 0.3551, 0.8723], ["Al", 0.6311, 0.1882, 0.8686], ["Al", 0.9175, 0.2543, 0.6698], ["Al", 0.7876, 0.1097, 0.487], ["Al", 0.6713, 0.4574, 0.6549], ["N", 0.0529, 0.3657, 0.4488], ["N", 0.347, 0.4693, 0.4458], ["O", 0.1086, 0.012, 0.7548], ["Al", 0.0287, 0.4094, 0.5076], ["N", 0.2415, 0.707, 0.899], ["N", 0.3924, 0.2955, 0.7383], ["N", 0.0675, 0.2362, 0.712], ["O", 0.3983, 0.3011, 0.5267], ["Al", 0.9511, 0.0158, 0.6272], ["O", 0.1828, 0.7327, 0.596], ["N", 0.7526, 0.2517, 0.4444], ["O", 0.2151, 0.5061, 0.7214], ["O", 0.1793, 0.2586, 0.8024], ["Al", 0.9079, 0.7989, 0.4861], ["Al", 0.1318, 0.4441, 0.5882], ["N", 0.6358, 0.0393, 0.9717], ["N", 0.0019, 0.5512, 0.5525], ["N", 0.8188, 0.4059, 0.696], ["N", 0.8422, 0.9553, 0.449], ["Al", 0.8312, 0.7541, 0.6484], ["O", 0.497, 0.6683, 0.7515], ["N", 0.8463, 0.4459, 0.9716], ["N", 0.8543, 0.8834, 0.7532], ["N", 0.4164, 0.8336, 0.6077], ["Al", 0.4102, 0.3063, 0.9326], ["N", 0.9606, 0.1565, 0.9696], ["O", 0.6862, 0.4948, 0.7856], ["N", 0.4556, 0.1551, 0.4408], ["O", 0.8752, 0.3142, 0.5148], ["O", 0.3257, 0.4897, 0.7929], ["Al", 0.8046, 0.5764, 0.5647], ["Al", 0.6728, 0.1873, 0.5873], ["Al", 0.8053, 0.9027, 0.8066], ["Al", 0.2495, 0.8392, 0.6375], ["O", 0.5236, 0.8424, 0.8992], ["N", 0.6229, 0.0007, 0.5872], ["Al", 0.092, 0.1985, 0.9266], ["Al", 0.6825, 0.8755, 0.8731], ["Al", 0.4924, 0.4155, 0.5609], ["N", 0.6494, 0.5513, 0.4495], ["N", 0.9926, 0.6919, 0.6779], ["N", 0.6606, 0.8262, 0.6769], ["N", 0.7519, 0.7405, 0.9739], ["O", 0.3444, 0.1197, 0.5916], ["N", 0.7839, 0.5808, 0.6245], ["N", 0.3327, 0.4935, 0.5912], ["N", 0.8358, 0.9133, 0.903], ["N", 0.9035, 0.8526, 0.601], ["O", 0.4534, 0.6444, 0.9744], ["Al", 0.613, 0.6461, 0.5055], ["N", 0.9448, 0.6632, 0.4452], ["N", 0.7001, 0.0383, 0.8358], ["Al", 0.354, 0.6797, 0.5766], ["Al", 0.416, 0.4155, 0.6384], ["N", 0.5387, 0.2687, 0.8204], ["Al", 0.905, 0.6759, 0.8406], ["Al", 0.2687, 0.1879, 0.5456], ["O", 0.046, 0.408, 0.6375], ["Al", 0.8732, 0.4437, 0.9144], ["N", 0.1478, 0.5404, 0.9713], ["Al", 0.9448, 0.3546, 0.8399], ["Al", 0.472, 0.1575, 0.4975], ["Al", 0.84, 0.426, 0.7596], ["Al", 0.0368, 0.7488, 0.564], ["N", 0.5025, 0.521, 0.6811], ["Al", 0.2004, 0.8734, 0.9264], ["N", 0.3434, 0.0244, 0.5174], ["N", 0.5425, 0.3465, 0.9719], ["Al", 0.3243, 0.6225, 0.4791], ["N", 0.0496, 0.8336, 0.9672], ["Al", 0.0634, 0.0472, 0.7009], ["Al", 0.5537, 0.9307, 0.6392], ["N", 0.2516, 0.2464, 0.9655], ["Al", 0.944, 0.2046, 0.5562], ["Al", 0.7046, 0.3592, 0.4965], ["Al", 0.3041, 0.1175, 0.6449], ["Al", 0.6961, 0.1663, 0.7918], ["Al", 0.6, 0.656, 0.7987], ["N", 0.1552, 0.0472, 0.4448], ["Al", 0.5004, 0.9901, 0.9336], ["Al", 0.9895, 0.9572, 0.8752], ["O", 0.2936, 0.2956, 0.6566], ["N", 0.1482, 0.0016, 0.6491], ["Al", 0.4177, 0.6489, 0.8917], ["N", 0.6551, 0.4881, 0.5372], ["N", 0.8768, 0.2543, 0.7891], ["N", 0.9869, 0.849, 0.8284], ["O", 0.5517, 0.8528, 0.4394], ["Al", 0.7569, 0.9625, 0.7126], ["Al", 0.0314, 0.8577, 0.7725], ["Al", 0.208, 0.9215, 0.4873], ["Al", 0.0521, 0.1883, 0.7698], ["N", 0.8847, 0.0563, 0.6807], ["O", 0.8766, 0.047, 0.5329], ["Al", 0.1793, 0.5276, 0.9132]]}, "definitions": "The barrier for holes is the channel's valence edge less the insulator's, and that for electrons is the insulator's conduction edge less the channel's. By our own rule, the glass's valence edge passes over one filled level for every 20 anions, which in oxides usually puts it 0.2 to 0.7 eV under the highest, and with nitrogen can put it further. Its conduction edge passes over up to as many empty levels that are spread over fewer than ten atoms.", "run_times": ["r²SCAN and HSE06 on the channel's crystal in our DFT code (8 atoms): 9 s on 16 vCPUs (AMD EPYC).", "melt, quench and vibrations of the glass with PET-MAD, 6 runs (135 atoms): 2,981 to 3,969 s each on 4 vCPUs (AMD EPYC).", "r²SCAN relaxation of the glass in our DFT code, 6 runs (135 atoms): 101 to 313 s each on 16 vCPUs (AMD EPYC, Intel Xeon).", "levels of the glass in our DFT code, once with HSE06 and twice with dielectric-dependent PBE0, 6 runs (135 atoms): 125 to 267 s each on 16 vCPUs (AMD EPYC).", "melt and quench of the insulator on the channel with PET-MAD, 10 runs (263 atoms): 1,132 to 1,681 s each on 16 vCPUs (AMD EPYC).", "r²SCAN relaxation of the stack in our DFT code, 10 runs (263 atoms): 69 to 194 s each on 16 vCPUs (AMD EPYC, Intel Xeon)."]}